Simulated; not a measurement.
{"formula": "HfPd5", "space_group": "Cmmm", "property": "orbital make-up of the electronic states", "method": {"name": "r²SCAN, with Löwdin's projections of the states", "program": "our DFT code", "known_error": "In our tests on 61 crystals, our DFT code and VASP agreed within 0.05 eV on a centre and 1 point on a share nine times in ten, but another choice of orbitals often changes a share by 10 to 60% of itself, and typically moves a centre by 0.1 eV, or by 0.3 for an early metal's d and 0.7 for a metal's p."}, "notes": ["Our DFT code projects the states on free atoms' orbitals, made orthogonal by Löwdin's method, and our own script averages over energy, so counts and shares are approximate.", "A shell's centre is the mean energy of the middle 80% of its filled states, over all its element's atoms, and its marks are the means around their 10% and 90% points. Its count includes its share of the bonds, so a formally empty shell has one too.", "Energies are from the Fermi level, and states are counted down to −12 eV, or −17 for Hf 5d. A shell may have gaps between its marks, so its centre is a mean and needn't be a level. Weight in a distant band can pull a mark far out, and the centre too.", "Densities of states are of both spins, and are converged to about 5%, except beside narrow peaks and in dips. Those at the Fermi level are averaged over about 0.1 eV, so beside a steep edge they take in its tail.", "The rest of the states lies in shells that aren't named, such as most elements' outer s, or in no orbital, as between the atoms. Most metals' empty p shells aren't projected on, so their neighbours' counts and shares take in part of that weight.", "These states are calculated without spin–orbit coupling, which would split Hf 5d."], "structure": {"cell": {"a": 3.997, "b": 11.711, "c": 3.988}, "sites": [["Hf", "2a", 0, 0, 0], ["Pd", "2c", 0.5, 0, 0.5], ["Pd", "4i", 0, 0.3363, 0], ["Pd", "4j", 0, 0.1662, 0.5]], "relaxed_in": "r²SCAN", "starting_structure": "a calculated one from the Materials Project"}, "values": {"filled_shells": {"Hf 5d": {"electrons_per_atom": 2.6, "centre_eV": -3.32, "lower_mark_eV": -5.1, "upper_mark_eV": -1.1}, "Pd 4d": {"electrons_per_atom": 9.3, "centre_eV": -2.9, "lower_mark_eV": -4.8, "upper_mark_eV": -1.0}}, "states_at_the_fermi_level_per_eV_per_atom": 0.29, "mean_states_per_eV_per_atom_in_ranges_from_the_fermi_level": {"−1.5 to 0 eV": 1.1, "−0.3 to 0 eV": 0.46, "0 to 0.3 eV": 0.31, "0 to 1.5 eV": 0.32}, "shares_at_the_fermi_level_percent": {"Pd 4d": 55, "Hf 5d": 16, "the rest": 28}, "states_at_the_fermi_level_per_eV_per_atom_of_its_element": {"Hf 5d": 0.29, "Pd 4d": 0.19}}, "ground_state": {"method": "r²SCAN", "program": "our DFT code", "energy_above_hull_meV_per_atom": 0, "magnetic_order": "none"}, "notes_on_the_results": {"notes": ["Within 1.5 eV of the Fermi level the density of states, per eV and atom and averaged over about 0.1 eV, is highest (1.77) at the lower end of that range. Within 1.5 eV of the Fermi level it is lowest (0.22) at +1.40 eV."]}, "run_times": {"this_property": ["Our DFT code, r²SCAN single point with density of states (6 atoms, 9×9×9 k-mesh, 17×17×17 k-mesh for the density of states): 24 s on 16 vCPUs (AMD EPYC)."]}}